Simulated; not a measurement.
{"formula": "Rh5GeSi2", "space_group": "Pbam", "property": "electric field gradients and quadrupole couplings", "method": {"name": "r²SCAN", "program": "dft", "known_error": "In our tests on 74 crystals, 83 quadrupole couplings of various elements lay typically 10% from the measured ones, and within 25% four times in five, though small ones can be far off."}, "notes": ["The gradients are for atoms at rest. Vzz is the tensor's principal value of largest size. A coupling is the size of eQVzz/h, for the isotope's tabulated quadrupole moment Q (Stone, IAEA, INDC(NDS)-0833, 2021). A site's number counts its element's sites in the structure's order."], "caution": "Some of these results are doubtful; see the notes after them.", "values": {"sites": {"Rh1": {"Vzz_1e21_V_per_m2": -3.16, "asymmetry": 0.17}, "Rh2": {"Vzz_1e21_V_per_m2": -3.8, "asymmetry": 0.33}, "Rh3": {"Vzz_1e21_V_per_m2": -5.43, "asymmetry": 0.77}, "Ge": {"Vzz_1e21_V_per_m2": 7.93, "asymmetry": 0.31, "Vzz_axis": "at 63° to its shortest bond (to Rh)", "isotope": "73Ge", "quadrupole_coupling_size_MHz": 37.6, "highest_NQR_line_MHz": 6.22}, "Si": {"Vzz_1e21_V_per_m2": 4.37, "asymmetry": 0.19}}}, "structure": {"cell": {"a": 5.393, "b": 10.442, "c": 3.873}, "sites": [["Rh", "2a", 0, 0, 0], ["Rh", "4g", 0.1681, 0.2868, 0], ["Rh", "4h", 0.1668, 0.6123, 0.5], ["Ge", "2c", 0, 0.5, 0], ["Si", "4h", 0.0865, 0.8415, 0.5]], "relaxed_in": "r²SCAN", "starting_structure": "a calculated one, made by putting other elements into a structure from the Materials Project or the Crystallography Open Database and relaxing it with the learned potential PET-OMat"}, "ground_state": {"method": "r²SCAN", "program": "dft", "energy_above_hull_meV_per_atom": 60, "magnetic_order": "none"}, "notes_on_the_results": {"notes": ["By Löwdin's projections, Ge's p orbital along the axis of Vzz holds 0.90 electrons, and the two across it 0.96 each on average. These counts move charge from anions to cations, so they compare only between sites with like neighbours, and to about 0.03 electron. In our tests an imbalance of under 0.2 electron followed the gradient poorly.", "At Rh1, Rh2, Rh3 and Si, a coarser mesh of k-points may change the gradient by up to a quarter, or by 0.04 × 10²¹ V/m² where it is small."]}, "run_times": {"this_property": ["r²SCAN single point with electric field gradients, 2 runs (16 atoms): 16 s (420 k-points) and 34 s (864 k-points) on 16 vCPUs (Intel Xeon).", "r²SCAN single point (16 atoms, 420 k-points): 23 s on 16 vCPUs (AMD EPYC).", "Together these used 19 vCPU-minutes."]}}